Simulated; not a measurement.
{"property": "migration barrier of a dopant or an impurity", "host": "Ga2O3", "host_structure": "β-phase", "guest": "Pt", "defect": "interstitial Pt", "charge": 2, "unpaired_electrons": 0, "choice_of_charge": "A rough first look in r²SCAN tried the charges +2, +1 and 0. This one was taken as the lowest of those over part of the gap. It needn't be the stable one at a given Fermi level.", "definition": "The highest point of the lowest path that was found on which the guest can travel without end in at least one direction, counted from the defect's lowest form (a form is a relaxed local minimum), at a fixed charge and spin. As for diffusion in equilibrium, the path needn't pass through that form, though a guest that starts there has to get out of it first. The guest may take a host atom's site while that atom stays beside it (within 3.3 Å for the lowest form, unless the path has a lower one, and about 4.5 Å on the way, or 0.3 Å more in the larger cell). It leaves out the energy to form the defect, and any trapping at others.", "method": "Plane-wave PAW DFT in our DFT code, on the host's r²SCAN lattice, with the supercell fixed and all atoms free. Forms were relaxed from many starts and joined by climbing-image elastic bands, in r²SCAN at 420 eV, in 90 sites with one mean-value k-point. The search then went on from its low forms and hops in 240 sites with one mean-value k-point. In all it took 156 relaxations and 128 bands in r²SCAN. r²SCAN's barrier is from single points on the deciding structures, at 520 eV with 2×2×2 k-points. HSE06's adds to each of those the change from r²SCAN to HSE06 in the 90-site cell, where both relaxed the forms and the bands. HSE06 had no search of its own. The barrier has no spin polarisation. Single points at 420 eV, with the searches' k-points, then tested the lowest form and the highest saddle against r²SCAN's triplet and, if that lay under 2.5 eV above, against a start with opposite spins. Warnings about magnetism can come from those. A charged cell has a uniform background, and no correction, which would nearly cancel in a barrier. There is no zero-point, thermal, spin–orbit or added dispersion term.", "known_errors": "Against measured barriers of interstitials, r²SCAN missed 13 in covalent semiconductors, mostly silicon, by 0.11 eV on average (at worst 0.75 too low); 5 of H, Li and He in TiO₂, SnO₂ and In₂O₃ by 0.42 eV on average (at worst 1.15 too low); and 10 loosely measured ones, most in nitrides, by 0.43 eV on average (at worst 1.15 too low). HSE06 did about as well. None was of a halogen or in HfO₂, ZrO₂ or Al₂O₃, and a measured barrier can include trapping or be along a harder direction. The search can miss a lower form or path. A second one, with other random starts and twice the effort, moved 3 of 97 barriers by over 0.1 eV. VASP, on the same structures, came within 0.02 eV of 18 r²SCAN barriers of closed-shell defects in hosts with a gap, on average, and 0.11 at worst.", "migration_barrier_eV": {"r2SCAN": 1.21, "HSE06": 1.43}, "r2SCAN_barrier_is_for_travel": "along [0 1 0]", "directions": {"about": "These are r²SCAN's as relaxed, and those by extent count from form A. Directions and planes are in the conventional cell, and stand for their equivalents, which together may span more dimensions than one path does. All but the lowest had a lighter search, and so are upper bounds.", "r2SCAN_barriers_by_extent_of_travel_eV": {"along [0 1 0]": 1.21, "within the (2 0 -1) plane": 2.22, "in all three dimensions": 2.54}}, "path": {"about": "Structures and energies here are r²SCAN's as relaxed, before the final single points, and energies count from form A. A letter stands for all of a form's copies by symmetry, and a hop may be taken either way. Up to five of the lowest forms are listed, with those on the path. Other atoms than those named may lie well off their sites.", "forms": {"A": {"r2SCAN_energy_eV": 0.0, "is": "Pt between the sites. Nearest to the guest are 4 O at 1.97 to 2.08 Å."}, "B": {"r2SCAN_energy_eV": 0.07, "is": "Pt between the sites. Nearest to the guest are 4 O at 1.98 to 2.11 Å and 1 Ga at 2.35 Å."}, "C": {"r2SCAN_energy_eV": 0.4, "is": "Pt between the sites. Nearest to the guest are 4 O at 1.97 to 2.12 Å."}, "D": {"r2SCAN_energy_eV": 0.74, "is": "Pt between the sites. Nearest to the guest are 4 O at 1.95 to 2.14 Å and 1 Ga at 2.38 Å."}, "E": {"r2SCAN_energy_eV": 0.75, "is": "Pt 0.9 Å from a site of Ga, with a displaced Ga atom 2.4 Å from it. Nearest to the guest are 4 O at 1.95 to 2.12 Å and 1 Ga at 2.40 Å."}, "F": {"r2SCAN_energy_eV": 1.08, "is": "Pt between the sites. Nearest to the guest are 3 O at 1.98 to 2.04 Å, 1 Ga at 2.40 Å and 1 O at 2.40 Å."}}, "hops": [{"hop": 1, "between": ["A", "F"], "largest_moves": "Pt by 1.3 Å", "r2SCAN_energies_along_it_eV": [0.0, 0.35, 1.06, 1.15, 1.21, 1.08], "is_the_highest": true}], "a_sequence_of_hops_that_repeats": [1, 1], "at_the_highest_saddle": "Nearest to the guest are 3 O at 1.91 to 2.02 Å.", "in_HSE06": "Its value is from another path than this one, which comes close in r²SCAN."}, "r2SCAN_as_relaxed_by_sites_in_the_supercell_eV": {"90": 1.17, "240": 1.21, "90, for the larger cell's form and saddle": 1.17}, "structures": {"about": "The cells are the host's r²SCAN ones. The atoms are those within 4.5 Å of the guest, in Å from it, as r²SCAN relaxed them. The saddle needn't lie beside the lowest form.", "space_group": "C2/m (12)", "conventional_cell_ang": [[12.255, 0.0, 0.0], [0.0, 3.039, 0.0], [-1.386, 0.0, 5.64]], "supercell_ang": [[13.641, 0.0, -5.64], [-2.772, 9.117, 11.281], [-2.772, -9.117, 11.281]], "lowest_form": ["Pt 0.00 0.00 0.00", "O -1.65 0.90 0.59", "O 1.65 -0.89 -0.60", "O -0.99 -1.77 0.46", "O 0.99 1.77 -0.46", "Ga -1.87 0.83 -1.43", "Ga 1.88 -0.82 1.42", "Ga -1.75 -0.74 1.95", "Ga 1.75 0.74 -1.96", "O 0.40 -0.78 2.61", "O -0.39 0.79 -2.62", "Ga -1.68 -2.19 -1.24", "Ga 1.68 2.20 1.23", "O -2.75 -0.75 -1.56", "O 2.76 0.75 1.55", "O 0.29 2.24 2.47", "O -0.29 -2.23 -2.47", "Ga -1.63 2.37 1.83", "Ga 1.63 -2.37 -1.84", "O -1.74 0.74 3.20", "O 1.75 -0.74 -3.21", "O -3.56 -0.77 1.44", "O 3.56 0.77 -1.45", "O 2.73 -2.39 1.52", "O -2.72 2.40 -1.53", "Ga 0.18 0.75 3.92", "Ga -0.17 -0.74 -3.93", "O 1.20 -3.82 -0.63", "O -1.20 3.82 0.62", "O -1.75 -2.29 3.14", "O 1.76 2.30 -3.14", "Ga 1.66 -3.83 1.14", "Ga -1.65 3.84 -1.15", "O -3.53 2.33 1.50", "O 0.30 -3.76 2.44", "O 3.54 -2.33 -1.50"], "highest_saddle": ["Pt 0.00 0.00 0.00", "O -0.56 1.82 0.03", "O 1.87 -0.31 -0.66", "O -0.29 -2.00 0.08", "Ga -1.13 -0.19 2.13", "Ga -1.17 1.44 -1.78", "Ga -1.07 -1.76 -1.62", "O 1.08 -0.20 2.40", "O -2.06 -0.19 -1.79", "Ga 2.50 -0.21 1.17", "O -2.71 -0.17 1.12", "O 0.37 1.34 -2.78", "O 0.37 -1.70 -2.77", "Ga 2.28 1.39 -2.11", "Ga -0.86 3.01 1.55", "O -1.05 1.42 3.01", "O 1.92 2.82 -0.88", "Ga 2.26 -1.78 -2.06", "O -1.05 -1.78 3.01", "Ga -0.82 -3.28 1.50", "O 1.01 2.83 2.20", "Ga 2.36 2.85 0.90", "O 3.39 1.36 1.22", "O 1.97 -3.26 -0.89", "O 1.03 -3.20 2.22", "O 3.40 -1.76 1.25", "Ga 0.92 1.36 3.71", "O -2.07 2.99 -1.82", "Ga -3.76 1.38 0.89", "Ga 2.36 -3.24 0.90", "O 2.42 -0.18 -3.36", "O -2.75 2.89 1.19", "Ga 0.93 -1.72 3.72", "Ga 0.53 -0.19 -4.17", "Ga -3.77 -1.71 0.88", "O -2.03 -3.28 -1.76", "O -2.72 -3.20 1.16", "Ga -3.96 -0.18 -2.05"]}, "warnings_in_any_run_including_those_set_aside": {"cutoff_below_recommended": "The cutoff of 420 eV is below the recommended 500 eV.", "changed_orbitals": "An atom's p, d or f electrons moved to other orbitals or atoms between two SCF runs.", "barrier_in_doubt": "The path is highest at an end point, so it has no barrier, to the accuracy of force_tolerance.", "neb_electronic_states": "The barrier may be based on energies from two different electronic states.", "neb_end_point": "The last end point is at least 0.896 eV higher than another geometry on the same side of the energy maximum, so the barrier from this end point is underestimated.", "lost_moment": "An atom or the cell lost its initial magnetic moment."}, "run_times": ["a first look at one charge, with several r²SCAN relaxations side by side, in our DFT code (91 atoms): 513 s on 16 vCPUs (AMD EPYC).", "a stretch of the search, which is many r²SCAN relaxations and elastic bands, in our DFT code, 4 runs (91 to 241 atoms): 6,002 to 6,407 s each on 16 vCPUs (AMD EPYC).", "r²SCAN single point, in our DFT code, 2 runs (91 atoms): 19 to 20 s each on 16 vCPUs (AMD EPYC).", "r²SCAN single point, at the higher cutoff and on the finer mesh, in our DFT code, 6 runs (241 atoms): 275 to 354 s each on 16 vCPUs (AMD EPYC).", "relaxations in r²SCAN and then in HSE06, in our DFT code, 2 runs (91 atoms): 85 to 92 s each on 16 vCPUs (AMD EPYC).", "elastic bands in r²SCAN and then in HSE06, with their ends' relaxations, in our DFT code, 4 runs (91 atoms): 426 to 735 s each on 16 vCPUs (AMD EPYC).", "HSE06 single point, in our DFT code (91 atoms): 66 s on 16 vCPUs (AMD EPYC).", "r²SCAN single points that test a closed shell against spin-polarised states, in our DFT code (241 atoms): 523 s on 16 vCPUs (AMD EPYC).", "r²SCAN and HSE06 single points that test a closed shell against spin-polarised states, in our DFT code, 2 runs (91 atoms): 229 to 349 s each on 16 vCPUs (AMD EPYC)."]}